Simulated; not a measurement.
{"formula": "RhPt2Zn5", "space_group": "I4/mmm", "property": "electric field gradients and quadrupole couplings", "method": {"name": "r²SCAN", "program": "dft", "known_error": "These runs use's own PAW data, which differ from the ground state's."}, "notes": ["The gradients are for atoms at rest. Vzz is the tensor's principal value of largest size. A coupling is the size of eQVzz/h, for the isotope's tabulated quadrupole moment Q (Stone, IAEA, INDC(NDS)-0833, 2021). A site's number counts its element's sites in the structure's order.", "Spin–orbit coupling is left out, which can move the gradients at and beside Pt. In our tests it moved some heavy elements' by next to nothing, and Bi's in Bi₂Se₃ by over half.", "We haven't compared a gradient at Pt with measurement, so the known error doesn't cover it."], "caution": "Some of these results are doubtful; see the notes after them.", "structure": {"cell": {"a": 3.904, "c": 14.607}, "sites": [["Rh", "2a", 0, 0, 0], ["Pt", "4e", 0, 0, 0.2472], ["Zn", "2b", 0, 0, 0.5], ["Zn", "8g", 0, 0.5, 0.1259]], "relaxed_in": "r²SCAN", "starting_structure": "a calculated one from the Alexandria database"}, "values": {"sites": {"Rh": {"Vzz_1e21_V_per_m2": -2.54, "asymmetry": 0.0}, "Pt": {"Vzz_1e21_V_per_m2": 19.7, "asymmetry": 0.0, "Vzz_axis": "along c"}, "Zn1": {"Vzz_1e21_V_per_m2": 6.0, "asymmetry": 0.0, "isotope": "67Zn", "quadrupole_coupling_size_MHz": 17.7, "highest_NQR_line_MHz": 5.31}, "Zn2": {"Vzz_1e21_V_per_m2": 3.78, "asymmetry": 0.32, "isotope": "67Zn", "quadrupole_coupling_size_MHz": 11.1, "highest_NQR_line_MHz": 3.28}}}, "ground_state": {"method": "r²SCAN", "program": "dft", "energy_above_hull_meV_per_atom": 34, "magnetic_order": "none"}, "notes_on_the_results": {"notes": ["By Löwdin's projections in the DFT code, Pt's d orbitals hold 9.28 electrons, and dxy + dx²−y² − (dxz + dyz)/2 − dz² is −0.08, with z along the axis of Vzz. These counts move charge from anions to cations, so they compare only between sites with like neighbours, and to about 0.03 electron. A positive imbalance makes Vzz more positive, but uneven p orbitals, which aren't counted, often outweigh it.", "The gradient at Pt is what is left of large parts that cancel.", "At Rh, Zn1 and Zn2, a coarser mesh of k-points may change the gradient by up to a quarter, or by 0.04 × 10²¹ V/m² where it is small."]}, "run_times": {"this_property": ["r²SCAN single point with electric field gradients (8 atoms, 3,888 k-points): 51 s on 4 vCPUs (Intel Xeon).", "r²SCAN single point with electric field gradients on a coarser k-mesh as a check (8 atoms, 1,728 k-points): 22 s on 4 vCPUs (Intel Xeon).", "r²SCAN single point (8 atoms, 800 k-points): 38 s on 4 vCPUs (Intel Xeon).", "Together these used 7.4 vCPU-minutes."]}}